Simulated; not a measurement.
{"formula": "Zn2NBr", "space_group": "Pnma", "property": "effective masses", "method": {"name": "r²SCAN without spin–orbit coupling or phonons, as the bare bands' conductivity masses, averaged over each edge's carriers at 300 K", "program": "The DFT code and BoltzTraP2 26.3.1", "known_error": "In our tests against HSE06 with spin–orbit coupling, r²SCAN's mean masses were 8% off for the electrons of 12 semiconductors and 13% off for the holes of nine, which were mostly too light."}, "notes": ["A carrier's mass is the harmonic mean over directions.", "The distance to the next band is the least at one k-point, among the states within 0.1 eV of the edge.", "The remaining notes are on the crystal's structure and ground state.", "The gap in r²SCAN is typically 20 to 30% too narrow, by our tests."], "structure": {"cell": {"a": 6.207, "b": 6.094, "c": 7.644}, "sites": [["Zn", "4a", 0, 0, 0], ["Zn", "4c", 0.124, 0.25, 0.3219], ["N", "4c", 0.4269, 0.25, 0.3725], ["Br", "4c", 0.415, 0.25, 0.8848]], "relaxed_in": "r²SCAN", "starting_structure": "a calculated one from the Open Quantum Materials Database"}, "values": {"electron_mass_mₑ": 0.25, "electron_masses_by_direction_mₑ": {"along c": 0.24, "along b": 0.24, "along a": 0.26}, "electron_density_of_states_mass_mₑ": 0.24, "effective_density_of_conduction_states_at_300_K_per_cm3": 3e+18, "conduction_bottom_at": "Γ", "distance_to_the_next_conduction_band_eV": 1.59, "hole_mass_mₑ": 1.4, "hole_masses_by_direction_mₑ": {"along a": 0.72, "along c": 1.3, "along b": 30}, "hole_density_of_states_mass_mₑ": 3.9, "effective_density_of_valence_states_at_300_K_per_cm3": 1.9e+20, "valence_top_at": "Γ", "distance_to_the_next_valence_band_eV": 0.0}, "ground_state": {"method": "r²SCAN", "program": "dft", "energy_above_hull_meV_per_atom": 0, "magnetic_order": "none"}, "run_times": {"this_property": ["r²SCAN single point with band energies, 6 runs (16 atoms, 36 k-points): from 4 s (bands at 45 k-points) to 28 s (bands at 320 k-points) on 16 vCPUs, summing to 87 s.", "BoltzTraP2, band interpolation and Boltzmann transport (16 atoms, 5 bands, 683 irreducible k-points): 20 s on 4 vCPUs (AMD EPYC).", "Together these used 25 vCPU-minutes."]}}